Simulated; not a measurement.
{"formula": "V6Ga7", "space_group": "Cm", "property": "magnetic ground state among collinear orders", "method": {"name": "r²SCAN", "program": "dft", "known_error": "On metals of V to Ni other than oxides and halides in our tests, it told rightly whether a magnet has a net moment or is an antiferromagnet in 82 of 96, made strong magnets' net moments 14% too large on average, and gave moments to 13 of 22 that have no magnetic order. Its competing phases and elements may have used any of our builds. Put on one zero, their energies agreed within 0.13 meV per atom in nine of ten, but about one magnetic run in fifty ended in another state."}, "notes": ["The moments are spins alone, and a site's is that within a sphere whose radius is about 0.4 of its atom's shortest bond.", "A label such as V1 counts that element's sites, in the structure's order.", "Moments that are too large can reverse the polarisation's sign, as they do in iron.", "In our tests r²SCAN made most magnetic metals' net moments too large, a few by over half. A weak moment can be several times too large, and even a large one may not be real."], "caution": "Some of these results are doubtful; see the notes after them.", "structure": {"cell": {"a": 9.154, "b": 12.812, "c": 7.819, "beta": 124.35}, "sites": [["V", "2a", 0, 0, 0], ["V", "2a", 0.0088, 0, 0.6618], ["V", "2a", 0.3268, 0, 0.6857], ["V", "2a", 0.4458, 0, 0.4361], ["V", "2a", 0.6479, 0, 0.3084], ["V", "2a", 0.66, 0, 0.8582], ["V", "4b", 0.2541, 0.3934, 0.6447], ["V", "4b", 0.3355, 0.3292, 0.0099], ["V", "4b", 0.4857, 0.1702, 0.647], ["Ga", "2a", 0.303, 0, 0.0274], ["Ga", "2a", 0.9226, 0, 0.2695], ["Ga", "4b", 0.0388, 0.3646, 0.0057], ["Ga", "4b", 0.0875, 0.1743, 0.9225], ["Ga", "4b", 0.1753, 0.1264, 0.322], ["Ga", "4b", 0.2088, 0.1868, 0.683], ["Ga", "4b", 0.3394, 0.33, 0.3923], ["Ga", "4b", 0.4767, 0.1813, 0.2917]], "relaxed_in": "r²SCAN", "starting_structure": "a calculated one from the Materials Project"}, "values": {"magnetic_order": "ferrimagnetic", "kind_of_order_is_decided_in_this_method": true, "net_moment_μB_per_formula_unit": 0.66, "magnetisation_T": 0.041, "site_moments_μB": {"V1": -0.52, "V2": 1.04, "V3": -0.86, "V4": -0.24, "V5": 0.37, "V6": -0.17, "V7": -0.53, "V8": 1.05, "V9": 0.33}, "spin_polarisation_at_fermi_level_percent": -15, "list_of_orders": [{"order": "the ground state's order (spins opposed in none of the V3–V6 pairs at 2.55 Å, all of the V6–V8 pairs at 2.57 Å, all of the V5–V7 pairs at 2.62 Å and all of the V1–V8 pairs at 2.68 Å)", "energy_meV_per_magnetic_atom": 0}, {"order": "spins opposed in all of the V3–V6 pairs at 2.55 Å, all of the V6–V8 pairs at 2.57 Å and all of the V5–V7 pairs at 2.62 Å (0.2 to 0.8 μB on only 7/9 of the V)", "energy_meV_per_magnetic_atom": 7.8}, {"order": "spins opposed in all of the V3–V6 pairs at 2.55 Å and all of the V6–V8 pairs at 2.57 Å (0.2 to 0.8 μB on only 2/3 of the V)", "energy_meV_per_magnetic_atom": 7.8}]}, "ground_state": {"method": "r²SCAN", "program": "dft", "energy_above_hull_meV_per_atom": 93}, "notes_on_the_results": {"notes": ["By their coarse meshes of k-points, the list's energies can be several meV off.", "The polarisation is averaged over about 0.1 eV, and is negative since it favours the minority spin.", "Spins are opposed in all of the V2–V7 pairs at 2.64 Å and in all of the V7–V8 pairs at 2.64 Å.", "This is the lowest state found from 55 collinear starts. The list's distances and energies, per magnetic atom, are from rougher runs with fewer k-points, on the structure relaxed from parallel spins. Some spins of a parallel start turned over by themselves, so there is no relaxed parallel state to compare with. The list leaves out further states, from +8.9 up. The atoms that count as magnetic here are 7/12 of the V."]}}